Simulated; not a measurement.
{"formula": "Pt6Cu5", "space_group": "P1", "property": "relaxed structure and formation energy", "method": {"name": "r²SCAN", "program": "dft", "known_error": "On alloys and other crystals with few anions or none in our tests, it missed measured formation enthalpies by 0.05 eV per atom and volumes by 1.5% on average. Its competing phases and elements may have used any of our builds. Put on one zero, their energies agreed within 0.13 meV per atom in nine of ten, but about one magnetic run in fifty ended in another state."}, "notes": ["A learned potential took the relaxation's first steps, and DFT finished it. No distortion of lower symmetry was looked for, except any that an order of spins or orbitals brings, so the crystal may be unstable against one.", "The values with spin–orbit coupling rest on a further run, with no atom moved. All the others leave it out.", "The hull is built from a list of measured and predicted phases of these elements, in the same method. Most of those were relaxed by a learned potential and then loosely by DFT, which in a few left the potential's cell as it was.", "In our tests the cohesive energies of 22 transition metals missed by 0.4 eV per atom on average, and a compound carries its elements' errors in proportion.", "The states at the Fermi level are averaged over about 0.1 eV.", "A label such as Pt1 counts that element's sites, in the structure's order.", "The formation energy is relative to fcc Pt and fcc Cu.", "Our list of phases has no other structure of this formula, so none was compared."], "values": {"formation_energy_eV_per_atom": -0.13, "energy_above_hull_meV_per_atom": 46, "cohesive_energy_eV_per_atom": 5.0, "band_gap_eV": 0.0, "states_at_fermi_level_per_eV_per_atom": 0.64, "unenhanced_sommerfeld_coefficient_mJ_per_K2_per_mol_of_atoms": 1.52, "density_g_per_cm3": 16.34, "volume_Å3_per_atom": 13.75, "magnetic_order": "none", "formation_energy_with_spin_orbit_eV_per_atom": -0.121, "band_gap_with_spin_orbit_eV": 0.0, "states_at_fermi_level_with_spin_orbit_per_eV_per_atom": 0.67, "dimensions_of_bonding": 3, "is_polar": true, "nearest_neighbours_Å": {"Cu–Cu": 2.58, "Pt–Cu": 2.59}, "neighbours": {"Pt1 and Pt3": "6 Cu at 2.59 to 2.83 Å and 6 Pt at 2.65 to 2.76 Å [cuboctahedron]", "Pt2, Pt5 and Pt6": "5 Cu at 2.65 to 2.77 Å and 7 Pt at 2.67 to 2.76 Å [cuboctahedron]", "Pt4": "7 Cu at 2.64 to 2.74 Å and 5 Pt at 2.65 to 2.72 Å [cuboctahedron]", "Cu1": "6 Pt at 2.59 to 2.72 Å and 6 Cu at 2.62 to 2.72 Å [cuboctahedron]", "Cu2 and Cu3": "5 Cu at 2.58 to 2.71 Å and 7 Pt at 2.64 to 2.83 Å [cuboctahedron]", "Cu4 and Cu5": "5 Cu at 2.60 to 2.72 Å and 7 Pt at 2.59 to 2.75 Å [cuboctahedron]"}, "lowest_mixture_of_other_formulas": [{"formula": "PtCu", "space_group": "R-3m", "share_of_atoms": 0.818, "formation_energy_eV_per_atom": -0.184, "structure_is_from": "the Materials Project"}, {"formula": "Pt3Cu", "space_group": "Cmmm", "share_of_atoms": 0.182, "formation_energy_eV_per_atom": -0.141, "structure_is_from": "Alexandria"}], "energy_above_that_mixture_meV_per_atom": 46}, "structure": {"cell": {"a": 4.68, "b": 5.99, "c": 6.001, "alpha": 107.31, "beta": 104.99, "gamma": 97.41}, "sites": [["Pt", "1a", 0, 0, 0], ["Pt", "1a", 0.0843, 0.7954, 0.3612], ["Pt", "1a", 0.1761, 0.6105, 0.7334], ["Pt", "1a", 0.3632, 0.2575, 0.4631], ["Pt", "1a", 0.5455, 0.8969, 0.1826], ["Pt", "1a", 0.6341, 0.7097, 0.55], ["Cu", "1a", 0.2731, 0.436, 0.0898], ["Cu", "1a", 0.4564, 0.0853, 0.826], ["Cu", "1a", 0.7248, 0.5207, 0.9138], ["Cu", "1a", 0.8108, 0.3481, 0.2701], ["Cu", "1a", 0.9049, 0.1694, 0.6433]], "relaxed_in": "r²SCAN", "before_relaxation": {"source": "a calculated one from the Alexandria database", "space_group": "P1", "cell": {"a": 4.736, "b": 6.052, "c": 6.056, "alpha": 107.32, "beta": 104.93, "gamma": 97.43}, "sites": [["Pt", "1a", 0, 0, 0], ["Pt", "1a", 0.0854, 0.7975, 0.3621], ["Pt", "1a", 0.1771, 0.6127, 0.7339], ["Pt", "1a", 0.3631, 0.259, 0.4626], ["Pt", "1a", 0.5455, 0.8972, 0.183], ["Pt", "1a", 0.6347, 0.7107, 0.5497], ["Cu", "1a", 0.2726, 0.4369, 0.09], ["Cu", "1a", 0.4564, 0.0854, 0.8253], ["Cu", "1a", 0.7253, 0.5228, 0.9145], ["Cu", "1a", 0.8121, 0.349, 0.2712], ["Cu", "1a", 0.9049, 0.1707, 0.643]]}}, "notes_on_the_results": {"notes": ["The relaxed crystal is itself among the listed phases, one from Alexandria.", "No lower state came from starting with parallel or opposed spins."]}, "run_times": {"relaxation_and_ground_state": ["The learned potential PET-MAD, first guess at the structure, which DFT may not use (11 atoms): 10 s on 4 vCPUs (Intel Xeon).", "r²SCAN single point (11 atoms, 80 k-points, spin-polarised): 37 s on 4 vCPUs (AMD EPYC).", "r²SCAN single point, 13 runs (11 atoms): from 12 s (240 k-points, light settings) to 35 s (616 k-points) on 16 vCPUs (AMD EPYC), summing to 5.2 min.", "r²SCAN relaxation, 2 runs (11 atoms): 33 s (288 k-points, 5 steps) and 47 s (616 k-points, 4 steps) on 16 vCPUs (AMD EPYC).", "r²SCAN single point with band energies (11 atoms, 336 k-points, bands at 742 k-points): 51 s on 16 vCPUs (AMD EPYC).", "r²SCAN single point with density of states (11 atoms, 120 k-points, 960-point k-mesh for the density of states): 30 s on 16 vCPUs (AMD EPYC).", "r²SCAN+SOC single point with density of states (11 atoms, 120 k-points, 960-point k-mesh for the density of states): 1.8 min on 16 vCPUs (AMD EPYC).", "Together these used 2.6 vCPU-hours."]}}